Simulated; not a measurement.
{"formula": "Ca5Ga2As6", "space_group": "Pbam", "property": "point defect", "of": {"defect": "Ga vacancy"}, "method": {"name": "r²SCAN supercell at one k-point, searched from several starting structures in PBEsol, corrected for its size, and set against HSE06's band edges", "program": "VASP 6.6.1, with our DFT code for the band edges and the permittivity, and pydefect 0.10.1 for the correction"}, "notes": ["Charges from +3 to −3 were calculated, in a supercell of 78 atoms whose images lie 11.4 Å apart. There, at one mean-value k-point, away from Γ, VASP relaxed 17 defect structures with PBEsol, and then, with r²SCAN, the best at each charge that the defect held. A relaxation stops, often at its first step in the second functional, once it is predicted to gain under 4 meV more in the first or 8 meV in the second, and that gain is counted. One that runs out of steps may have up to 50 meV left. The size correction (after Kumagai and Oba) uses a static permittivity of 15.6 to 19.2 by axis, from our DFT code's perturbation theory with r²SCAN. That functional gives this crystal a direct gap of only 0.39 eV, so the permittivity is a rough one, from a coarse k-mesh that avoids the points of high symmetry.", "Two or more of the vacancy's holes can bond the anions around it in many ways, and the search began from few of those. In our tests on cations' vacancies a wider one lowered some states by over 1 eV, and changed the stable charges of 25 of 38, mostly by adding a positive one low in the gap. So at the charges that hold that many holes the energy may be too high, and a stable charge or a level may be missing or wrong. Whether a charge more positive than −2 is stable isn't known, since that turns on an energy that this method can't give."], "caution": "The crystal's structure or ground state is in some doubt; see the notes after the results.", "values": {"host_band_gap_eV": 0.7, "stable_charges": [-2, -3], "further_charges_may_be_stable": true, "transition_levels": [{"charges": "-2/-3", "above_valence_band_eV": null, "below_conduction_band_eV": null}], "formation_energy_with_fermi_level_at_valence_band_top_eV": {"-2": null, "-3": 2.85}, "formation_energy_with_fermi_level_in_mid_gap_eV": 1.8, "growth_for_these_energies": {"favours_the_defect": "most", "chemical_potentials_from_elements_at_0_K_eV": {"Ga": -0.88}, "in_equilibrium_with": ["solid CaAs from the Materials Project", "solid CaAs₃ from the Materials Project"]}, "opposite_growth": {"chemical_potentials_from_elements_at_0_K_eV": {"Ga": -0.39}, "in_equilibrium_with": ["solid Ca₃Ga₂As₄ (structure by analogy)", "solid Ca₃GaAs₃ from the Materials Project"], "adds_to_formation_energy_eV": 0.5}}, "structure": {"cell": {"a": 11.38, "b": 13.171, "c": 4.144}, "sites": [["Ca", "2a", 0, 0, 0], ["Ca", "4g", 0.0888, 0.2518, 0], ["Ca", "4g", 0.175, 0.5145, 0], ["Ga", "4h", 0.1723, 0.7121, 0.5], ["As", "4g", 0.1613, 0.8185, 0], ["As", "4h", 0.019, 0.407, 0.5], ["As", "4h", 0.1561, 0.0976, 0.5]], "relaxed_in": "r²SCAN", "starting_structure": "a measured one from the Crystallography Open Database"}, "ground_state": {"method": "r²SCAN", "program": "our DFT code", "energy_above_hull_meV_per_atom": 0, "magnetic_order": "none"}, "notes_on_the_results": {"notes": ["Aligned by the mean electrostatic potential, HSE06's valence-band top lies 0.17 eV below r²SCAN's, and its conduction-band bottom 0.15 eV above r²SCAN's, whose gap is 0.37 eV with the supercell's settings. Unless it is said below, a deep level stays put while those edges move, so its depth changes by that edge's shift.", "The level (−2/−3) isn't settled: at a charge of −2, its hole might trap itself in so polar a crystal, and no distortion that would trap it was calculated. It isn't known whether the defect can turn positive. At a charge of −1 the hole has a wide orbital made of the band's own states, so that hole's energy is counted from the valence-band top, and moves with it from r²SCAN to HSE06.", "At a charge of −1, its 4 nearest As (at first 2.47 to 2.68 Å away) move about 0.05 Å outwards. At a charge of −3, its 4 nearest As (at first 2.47 to 2.68 Å away) move about 0.05 Å outwards.", "These further numbers aren't settled. A state at a charge of −2 isn't counted, since a carrier might trap itself more deeply. If it is counted, then by r²SCAN's own states, at −1, −2 and −3, (−1/−2) lies 0.08 eV above the valence-band top, and (−2/−3) lies 0.29 eV above the valence-band top. A carrier in a wide orbital is counted from its band edge there, and moves with it from r²SCAN to HSE06. The energy of so spread a hole depends on the cell. At its one k-point, the perfect crystal's highest filled level lies 0.25 eV below the valence-band top. With a calculated band mass of 0.5 free-electron masses, a hydrogen-like model would bind the hole at a charge of 0 by roughly 0.023 eV.", "These numbers aren't settled, and are only for information. With the Fermi level at the valence-band top, the formation energy came out at 2.45 eV or less at a charge of 0, 2.48 eV at −1 and 2.64 eV or less at −2. A bound isn't a run's energy, but that of the next charge with a weakly bound carrier added.", "The remaining notes are on the crystal's structure and ground state.", "In r²SCAN, a gap as narrow as this crystal's is often half the real one, or less."], "on_the_method": {"known_error": "This sort of defect wasn't checked systematically, but donors' levels deeper than 0.1 eV were 0.4 eV from measured ones on average, and anion vacancies' 0.6 eV; formation energies were 0.5 eV off for Schottky and Frenkel pairs, nearly all in halides, and a like calculation of neutral oxygen vacancies was 0.8 eV off."}}, "run_times": {"this_property": ["Our DFT code, r²SCAN single point (26 atoms, 20 k-points): 24 s on 4 vCPUs (AMD EPYC).", "Our DFT code, HSE06 single point with band energies (26 atoms, 24 k-points, bands at 2 k-points): 5.7 min on 32 vCPUs (AMD EPYC).", "Our DFT code, r²SCAN single point with band energies (26 atoms, 32 k-points, bands at 4 k-points): 29 s on 4 vCPUs (AMD EPYC).", "Our DFT code, r²SCAN DFPT permittivity and Born charges with their ground state (26 atoms, 12 k-points): 6.8 min on 16 vCPUs (AMD EPYC).", "Our DFT code, r²SCAN DFPT Γ-point phonons with their ground state (26 atoms, 12 k-points): 34 min on 16 vCPUs (AMD EPYC).", "pydefect, finite-size charge corrections, 17 runs: 2 to 3 s each on 4 vCPUs (AMD EPYC), summing to 40 s.", "Its runs, timed or not, include those on the perfect crystal, and any on an element, but not those behind its hull of competing phases."]}}